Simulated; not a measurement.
{"formula": "SrAu3Ga", "space_group": "P6_3/mmc", "property": "relaxed structure and formation energy", "method": {"name": "r²SCAN", "program": "dft", "known_error": "On alloys and other crystals with few anions or none in our tests, it missed measured formation enthalpies by 0.05 eV per atom and volumes by 1.5% on average. Its competing phases and elements may have used any of our builds. Put on one zero, their energies agreed within 0.13 meV per atom in nine of ten, but about one magnetic run in fifty ended in another state."}, "notes": ["A learned potential took the relaxation's first steps, and DFT finished it. No distortion of lower symmetry was looked for, except any that an order of spins or orbitals brings, so the crystal may be unstable against one.", "The values with spin–orbit coupling rest on a further run, with no atom moved. All the others leave it out.", "The hull is built from a list of measured and predicted phases of these elements, in the same method. Most of those were relaxed by a learned potential and then loosely by DFT, which in a few left the potential's cell as it was.", "In our tests the cohesive energies of 22 transition metals missed by 0.4 eV per atom on average, and a compound carries its elements' errors in proportion.", "The states at the Fermi level are averaged over about 0.1 eV.", "The formation energy is relative to fcc Sr (ferromagnetic in r²SCAN, unlike the real metal; the moments lower that metal by about 8 meV per Sr atom), fcc Au and α-Ga."], "structure": {"cell": {"a": 6.611, "c": 5.815}, "sites": [["Sr", "2c", "1/3", "2/3", 0.25], ["Au", "6h", 0.8078, 0.6156, 0.25], ["Ga", "2a", 0, 0, 0]], "relaxed_in": "r²SCAN", "before_relaxation": {"source": "a calculated one from the Alexandria database", "space_group": "P6_3/mmc", "cell": {"a": 6.677, "c": 5.914}, "sites": [["Sr", "2c", "1/3", "2/3", 0.25], ["Au", "6h", 0.8081, 0.6162, 0.25], ["Ga", "2a", 0, 0, 0]]}}, "values": {"formation_energy_eV_per_atom": -0.581, "energy_above_hull_meV_per_atom": 33, "cohesive_energy_eV_per_atom": 3.56, "band_gap_eV": 0.0, "states_at_fermi_level_per_eV_per_atom": 0.31, "unenhanced_sommerfeld_coefficient_mJ_per_K2_per_mol_of_atoms": 0.74, "density_g_per_cm3": 11.29, "volume_Å3_per_atom": 22.01, "magnetic_order": "none", "formation_energy_with_spin_orbit_eV_per_atom": -0.573, "band_gap_with_spin_orbit_eV": 0.0, "states_at_fermi_level_with_spin_orbit_per_eV_per_atom": 0.33, "dimensions_of_bonding": 3, "is_polar": false, "nearest_neighbours_Å": {"Au–Ga": 2.64, "Sr–Au": 3.32}, "neighbours": {"Sr": "12 Au (6 at 3.32 and 6 at 3.33 Å) [anticuboctahedron]", "Au": "2 Ga at 2.64 Å, 2 Au at 2.80 Å and 4 Sr (2 at 3.32 and 2 at 3.33 Å)", "Ga": "6 Au at 2.64 Å and 2 Ga at 2.91 Å"}, "lowest_mixture_of_other_formulas": [{"formula": "Sr2Au6Ga3", "space_group": "R-3c", "share_of_atoms": 0.733, "formation_energy_eV_per_atom": -0.605, "structure_is_from": "the Materials Project"}, {"formula": "SrAu5", "space_group": "P6/mmm", "share_of_atoms": 0.133, "formation_energy_eV_per_atom": -0.482, "structure_is_from": "the Materials Project"}, {"formula": "SrAu2", "space_group": "Imma", "share_of_atoms": 0.133, "formation_energy_eV_per_atom": -0.793, "structure_is_from": "the Materials Project"}], "energy_above_that_mixture_meV_per_atom": 33}, "notes_on_the_results": {"notes": ["Another structure of this formula, one from Alexandria in space group I4mm, lies 10 meV per atom below the crystal. That structure has a formation energy of −0.591 eV per atom and 22.0 Å³ per atom, and is listed with 5 atoms in its primitive cell. On its own mesh of k-points, that structure's gap is zero in r²SCAN.", "No lower state came from starting with parallel spins."]}, "run_times": {"relaxation_and_ground_state": ["The learned potential PET-MAD, first guess at the structure, which DFT may not use (10 atoms): 17 s on 4 vCPUs (AMD EPYC).", "r²SCAN single point, 5 runs (10 atoms): from 12 s (4×4×4 k-mesh, spin-polarised) to 24 s (162 k-points, spin-polarised, light settings) on 4 vCPUs (Intel Xeon), summing to 93 s.", "r²SCAN relaxation, 2 runs (10 atoms): 10 s (252 k-points, 4 steps) and 17 s (576 k-points, 5 steps) on 16 vCPUs (Intel Xeon).", "r²SCAN single point with band energies (10 atoms, 252 k-points, bands at 106 k-points): 12 s on 16 vCPUs (AMD EPYC).", "r²SCAN single point with density of states (10 atoms, 5×5×5 k-mesh, 10×10×10 k-mesh for the density of states): 30 s on 4 vCPUs (Intel Xeon).", "r²SCAN+SOC single point with density of states (10 atoms, 5×5×5 k-mesh, 10×10×10 k-mesh for the density of states): 51 s on 16 vCPUs (Intel Xeon).", "Together these used 33 vCPU-minutes."]}}